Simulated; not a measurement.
{"formula": "Sr3PdAu3", "space_group": "C2/m", "property": "electric field gradients and quadrupole couplings", "method": {"name": "r²SCAN", "program": "our DFT code", "known_error": "These runs use's own PAW data, which differ from the ground state's."}, "notes": ["The gradients are for atoms at rest. Vzz is the tensor's principal value of largest size. A coupling is the size of eQVzz/h, for the isotope's tabulated quadrupole moment Q (Stone, IAEA, INDC(NDS)-0833, 2021). A site's number counts its element's sites in the structure's order.", "Spin–orbit coupling is left out, which can move the gradients at and beside Au. In our tests it moved some heavy elements' by next to nothing, and Bi's in Bi₂Se₃ by over half."], "caution": "Some of these results are doubtful; see the notes after them.", "structure": {"cell": {"a": 11.466, "b": 4.394, "c": 16.303, "beta": 110.31}, "sites": [["Sr", "4i", 0.0707, 0, 0.403], ["Sr", "4i", 0.1003, 0, 0.9223], ["Sr", "4i", 0.2565, 0, 0.2331], ["Pd", "4i", 0.2502, 0, 0.6315], ["Au", "4i", 0.38, 0, 0.4427], ["Au", "4i", 0.3846, 0, 0.9237], ["Au", "4i", 0.4638, 0, 0.7717]], "relaxed_in": "r²SCAN", "starting_structure": "a calculated one from the Alexandria database"}, "values": {"sites": {"Sr1": {"Vzz_1e21_V_per_m2": 3.16, "asymmetry": 0.78, "isotope": "87Sr", "quadrupole_coupling_size_MHz": 23.3, "highest_NQR_line_MHz": 3.69}, "Sr2": {"Vzz_1e21_V_per_m2": -1.73, "asymmetry": 0.56, "isotope": "87Sr", "quadrupole_coupling_size_MHz": 12.8, "highest_NQR_line_MHz": 2.07}, "Sr3": {"Vzz_1e21_V_per_m2": 1.97, "asymmetry": 0.87, "isotope": "87Sr", "quadrupole_coupling_size_MHz": 14.6, "highest_NQR_line_MHz": 2.27}, "Pd": {"Vzz_1e21_V_per_m2": 7.72, "asymmetry": 0.47, "isotope": "105Pd", "quadrupole_coupling_size_MHz": 123, "highest_NQR_line_MHz": 35.5}, "Au1": {"Vzz_1e21_V_per_m2": 28.7, "asymmetry": 0.28, "Vzz_axis": "at 87° to its shortest bond (to Pd)", "isotope": "197Au", "quadrupole_coupling_size_MHz": 379, "highest_NQR_line_MHz": 192}, "Au2": {"Vzz_1e21_V_per_m2": 9.04, "asymmetry": 0.64, "Vzz_axis": "along b", "isotope": "197Au", "quadrupole_coupling_size_MHz": 120, "highest_NQR_line_MHz": 63.7}, "Au3": {"Vzz_1e21_V_per_m2": -20.4, "asymmetry": 0.7, "Vzz_axis": "towards a neighbouring Pd", "isotope": "197Au", "quadrupole_coupling_size_MHz": 269, "highest_NQR_line_MHz": 145}}}, "ground_state": {"method": "r²SCAN", "program": "our DFT code", "energy_above_hull_meV_per_atom": 14, "magnetic_order": "none"}, "notes_on_the_results": {"notes": ["At Au2, a coarser mesh of k-points changes the gradient by 5%.", "By Löwdin's projections in our DFT code, Au1's d orbitals hold 9.71 electrons, and dxy + dx²−y² − (dxz + dyz)/2 − dz² is −0.01, with z along the axis of Vzz; Au2's d orbitals hold 9.72 electrons, and dxy + dx²−y² − (dxz + dyz)/2 − dz² is 0.00, with z along the axis of Vzz; Au3's d orbitals hold 9.72 electrons, and dxy + dx²−y² − (dxz + dyz)/2 − dz² is +0.02, with z along the axis of Vzz. These counts move charge from anions to cations, so they compare only between sites with like neighbours, and to about 0.03 electron. A positive imbalance makes Vzz more positive, but uneven p orbitals, which aren't counted, often outweigh it.", "The gradient at Pd is what is left of large parts that cancel. In our repeats of gradients over 0.3 × 10²¹ V/m² that passed our other checks, our DFT code's and VASP's sizes differed by over a quarter at 3 of 36 sites of Pd.", "The gradient at Au1, Au2 and Au3 is less sure than the known error says. Those of linear gold(I) were 11 to 38% too small, and those of square-planar gold(III) up to 1.9 mm/s off, most of all where the measured one is near zero.", "At Sr1, Sr2, Sr3 and Pd, a coarser mesh of k-points may change the gradient by up to a quarter, or by 0.04 × 10²¹ V/m² where it is small.", "Where the asymmetry is near 1, Vzz's sign and axis say little."]}, "run_times": {"this_property": ["Our DFT code, r²SCAN single point with electric field gradients (14 atoms, 540 k-points): 51 s on 16 vCPUs (Intel Xeon).", "Our DFT code, r²SCAN single point with electric field gradients on a coarser k-mesh as a check (14 atoms, 225 k-points): 61 s on 4 vCPUs (Intel Xeon).", "Our DFT code, r²SCAN single point (14 atoms, 225 k-points): 25 s on 16 vCPUs (AMD EPYC).", "Together these used 24 vCPU-minutes."]}}